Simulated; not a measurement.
{"formula": "Lu3Au3Sb4", "space_group": "I-43d", "property": "band gap under pressure", "method": {"name": "r²SCAN, from cells of slightly less and more volume with the shape and atoms relaxed, at 0 K", "program": "dft", "known_error": "In our tests of r²SCAN on nine mostly stiff crystals without moments, the gap's dE/d ln V was on average 1.0 eV from the measured one and its dE/dP 7 meV per GPa, though a soft crystal's error per GPa can be many times that."}, "notes": ["The slopes leave out spin–orbit coupling, which can change them."], "caution": "Some of these results are doubtful; see the notes after them.", "values": {"gap_slope_with_pressure_meV_per_GPa": -4.6, "gap_slope_with_log_volume_eV": 0.41, "least_direct_gap_slope_with_log_volume_eV": -1.03, "hydrostatic_bulk_modulus_GPa": 90.2}, "structure": {"cell": {"a": 9.793}, "sites": [["Lu", "12a", 0.375, 0, 0.25], ["Au", "12b", 0.875, 0, 0.25], ["Sb", "16c", 0.0888, 0.0888, 0.0888]], "relaxed_in": "r²SCAN", "starting_structure": "a calculated one from the Materials Project"}, "ground_state": {"method": "r²SCAN", "program": "dft", "energy_above_hull_meV_per_atom": 0, "band_gap_eV": 0.79, "band_gap_with_spin_orbit_eV": 0.74, "magnetic_order": "none"}, "notes_on_the_results": {"notes": ["With 2% less and more volume (steps of 0.02 in ln V), and the shape and atoms relaxed, the pressure changes by +1.89 and −1.72 GPa, which is a bulk modulus of 90.2 GPa.", "The r²SCAN gap changes by −9 meV when squeezed and by +8 meV when stretched, so dE/d ln V is 0.41 eV and dE/dP is −4.6 meV per GPa.", "The least direct gap changes by +21 meV when squeezed and by −21 meV when stretched, so its dE/d ln V is −1.03 eV and its dE/dP is 11.5 meV per GPa.", "A slope of under 1 eV in the volume is within the method's error, so even its sign is unsure.", "The remaining notes are on the crystal's structure and ground state.", "Without spin–orbit coupling, a narrow gap in r²SCAN of a compound of Sb, Te, Hg or Tl can be too wide as well as too narrow."]}, "run_times": {"this_property": ["r²SCAN relaxation in a fixed cell, 3 runs (20 atoms, 5×5×5 k-mesh): from 14 s (1 step) to 29 s (3 steps) on 16 vCPUs (AMD EPYC), summing to 63 s.", "r²SCAN single point with band energies, 3 runs (20 atoms, 4×4×4 k-mesh, bands at 10 k-points): 30 to 33 s each on 4 vCPUs (AMD EPYC), summing to 94 s.", "Together these used 23 vCPU-minutes."]}}